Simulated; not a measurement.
{"formula": "La3AsS6", "space_group": "Cmc2_1", "property": "Seebeck coefficient against doping and temperature", "of": {"carriers": "electrons"}, "method": {"name": "Boltzmann equation at a constant relaxation time, on HSE06's bands with spin–orbit coupling, as our own script fitted them to its levels and r²SCAN's", "program": "The DFT code and BoltzTraP2 26.3.1", "known_error": "In our only tests with gaps over 1 eV in r²SCAN, on three oxides and TiCoSb, whose gaps reach 2.2 eV, it fell short of all 14 measured coefficients, typically by a third. Our checks add no k-points between the lines that a note describes, so a value can occasionally be off by several times what they show, above all where many bands cross near an edge, as in a supercell."}, "notes": ["Each mass is that of one parabolic band with as many electrons and the same conductivity or Seebeck coefficient.", "The values without an axis are for grains of all orientations side by side.", "While one sign of carrier conducts, the coefficient depends on how the relaxation time changes with energy, and not on its length. The second set of values has scattering in proportion to the density of states, which in doped crystals missed measurements by more, nearly always falling short, and sometimes had the wrong sign.", "The highest power factor is sought among the dopings of 10¹⁷ to 10²¹ per cm³ that give the coefficient the carriers' own sign, and leave the Fermi level within 0.5 eV of the gap.", "Doping only moves the Fermi level in the static crystal's bands, which is crude at 10²¹ per cm³. Phonon drag and polarons are left out, and whether the crystal can be so doped or so heated isn't calculated.", "The remaining notes are on the crystal's structure and ground state.", "The gap in r²SCAN+rVV10 is typically 20 to 30% too narrow, by our tests."], "values": {"net_doping_per_cm3": [1e+18, 1e+19, 1e+20, 1e+21], "seebeck_coefficient_microvolt_per_K": {"300 K": [-612, -415, -225, -67], "600 K": [-693, -495, -298, -110], "900 K": [-731, -533, -335, -141]}, "seebeck_coefficient_with_scattering_by_density_of_states_microvolt_per_K": {"300 K": [-546, -349, -166, -28], "600 K": [-642, -444, -249, -75], "900 K": [-693, -495, -298, -114]}, "seebeck_coefficient_by_axis_microvolt_per_K": {"a": {"300 K": [-607, -410, -217, -52], "600 K": [-678, -480, -283, -90], "900 K": [-714, -516, -317, -121]}, "b": {"300 K": [-612, -415, -227, -75], "600 K": [-699, -501, -304, -118], "900 K": [-741, -543, -345, -152]}, "c": {"300 K": [-626, -429, -243, -85], "600 K": [-717, -518, -322, -132], "900 K": [-752, -554, -355, -158]}}, "conductivity_over_relaxation_time_1e18_per_ohm_m_s": {"300 K": [0.016, 0.16, 1.5, 12], "600 K": [0.012, 0.12, 1.2, 9.1], "900 K": [0.009, 0.09, 0.88, 7.3]}, "conductivity_over_relaxation_time_by_axis_1e18_per_ohm_m_s": {"a": {"300 K": [0.027, 0.26, 2.5, 17], "600 K": [0.018, 0.18, 1.7, 12], "900 K": [0.013, 0.13, 1.2, 9.4]}, "b": {"300 K": [0.012, 0.12, 1.1, 9.0], "600 K": [0.009, 0.09, 0.88, 7.1], "900 K": [0.0071, 0.071, 0.7, 5.9]}, "c": {"300 K": [0.01, 0.1, 0.98, 9.2], "600 K": [0.0088, 0.088, 0.87, 7.7], "900 K": [0.0074, 0.074, 0.73, 6.6]}}, "fermi_level_above_the_conduction_band_bottom_eV": {"300 K": [-0.12, -0.06, 0.01, 0.12], "600 K": [-0.3, -0.18, -0.06, 0.09], "900 K": [-0.51, -0.33, -0.15, 0.06]}, "conductivity_mass_in_electron_masses": {"300 K": [1.7, 1.7, 1.8, 2.4], "600 K": [2.4, 2.4, 2.4, 3.1], "900 K": [3.1, 3.1, 3.2, 3.9]}, "seebeck_mass_in_electron_masses": {"300 K": [2.5, 2.5, 2.6, 2.3], "600 K": [2.3, 2.3, 2.3, 2.0], "900 K": [2.1, 2.1, 2.1, 1.9]}, "highest_power_factor_over_relaxation_time_1e10_W_per_m_K2_s": {"300 K": 9.0, "600 K": 14, "900 K": 16}, "doping_at_that_power_factor_per_cm3": {"300 K": 3e+20, "600 K": 4e+20, "900 K": 5e+20}, "seebeck_coefficient_at_that_power_factor_microvolt_per_K": {"300 K": -154, "600 K": -183, "900 K": -192}, "gap_of_these_bands_eV": 2.61}, "structure": {"cell": {"a": 11.015, "b": 13.647, "c": 7.196}, "sites": [["La", "4a", 0, 0.103, 0], ["La", "8b", 0.1879, 0.3976, 0.0655], ["As", "4a", 0, 0.3217, 0.6349], ["S", "4a", 0, 0.2792, 0.2089], ["S", "4a", 0, 0.4722, 0.7977], ["S", "8b", 0.1586, 0.2445, 0.7728], ["S", "8b", 0.1621, 0.0202, 0.2825]], "relaxed_in": "r²SCAN+rVV10", "starting_structure": "a calculated one from the Alexandria database"}, "ground_state": {"method": "r²SCAN+rVV10", "program": "dft", "energy_above_hull_meV_per_atom": 69, "magnetic_order": "none"}, "notes_on_the_results": {"notes": ["The bands are r²SCAN's, corrected by a fit to HSE06's own levels at 35 k-points. Near the edges the fit misses a point that is left out of it by about 5 meV, on average.", "The bands have a gap of 2.61 eV. HSE06 places f bands only roughly, so these results would be unreliable if the narrow f bands of La lay near a band edge, which this calculation doesn't tell.", "Within 0.3 eV of their bottom, the conduction bands have minima at a point near k = (0, 0.88, 0.22) (2 valleys), at Γ (one valley, in one spin–orbit branch, 0.09 eV higher), at the zone-boundary point k = (0, 1, 0.5) (one valley, 0.14 eV higher), at a point near k = (0, 0.25, 0.27) (2 valleys, in one spin–orbit branch, 0.28 eV higher) and further off at other points. Here k is in the reciprocal axes of the conventional cell. Valleys with a barrier of under 15 meV between them count as one. Where the coupling parts the spins, a valley that is named for a point may lie beside it. Where two bands cross, the interpolation can make the crossing look like a valley.", "The sums count the calculated bands' states within 1.2 eV of the band edges, with BoltzTraP2's limit on the Fermi function's argument (fd._FD_XMAX) set to 60. For the second set, our script finds the mean squared velocity at each energy in bins of 0.005 meV, on up to eight randomly shifted k-meshes.", "BoltzTraP2 interpolated the bands from 1,451 k-points that symmetry leaves distinct, and misses further points near the edges by about 1 meV. The crystal's lattice planes lie up to 8.6 Å apart, so each k-point near a band edge was put on a line of 16 across the zone, at right angles to those planes. As a check, the sums were repeated with lines of half as many, with other random shifts. That changes the given tables of Seebeck coefficients and conductivities by 5% or less, with a coefficient's size taken as at least 86 μV/K and at most 500."]}, "run_times": {"this_property": ["r²SCAN single point (20 atoms, 16 k-points): 18 s on 4 vCPUs (AMD EPYC).", "r²SCAN single point (20 atoms, 90 k-points): 20 s on 16 vCPUs (AMD EPYC).", "r²SCAN single point with band energies, 3 runs (20 atoms, 16 k-points): from 17 s (bands at 22 k-points) to 25 s (bands at 48 k-points) on 16 vCPUs (AMD EPYC), summing to 64 s.", "r²SCAN+SOC single point with band energies, 6 runs (20 atoms, 16 k-points): from 37 s (bands at 6 k-points) to 2.5 min (bands at 24 k-points) on 16 vCPUs (Intel Xeon), summing to 8.2 min.", "Gaussian-process model of a hybrid's correction to the bands, 3 runs: 1 to 2 s each on 4 vCPUs (AMD EPYC), summing to 4 s.", "HSE06+SOC single point with band energies, 3 runs (20 atoms, 8 k-points, light settings): from 5.2 min (bands at 9 k-points) to 8.5 min (bands at 12 k-points) on 32 vCPUs (Intel Xeon), summing to 21 min.", "r²SCAN+SOC single point with band energies, 17 runs (20 atoms, 16 k-points): from 2.6 min to 5.1 min (both of those: bands at 79 k-points) on 16 vCPUs (Intel Xeon), summing to 55 min.", "BoltzTraP2, band interpolation and Boltzmann transport, 2 runs (20 atoms, 38 bands): 31 s (703 irreducible k-points) and 61 s (1,451 irreducible k-points) on 4 vCPUs (Intel Xeon).", "BoltzTraP2, band interpolation and search for valleys (20 atoms, 38 bands, 120 irreducible k-points): 3 s on 4 vCPUs (Intel Xeon).", "Together these used 28 vCPU-hours."]}}